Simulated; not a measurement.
{"material": "amorphous In₅₆Ga₂₉Hf₁₅ oxide", "family": "amorphous oxide semiconductors", "design": {"base": "In", "second": "Ga", "second_percent": 29, "third": "Hf", "third_percent": 15, "fourth": null, "fourth_percent": 0}, "nominal_atomic_percent": {"Ga": 11.26, "Hf": 5.83, "In": 21.75, "O": 61.17}, "method": "One cell of this glass, which learned potentials quenched from the melt and DFT then relaxed. One cell's values scatter about the glass's. Springs kept the hot anions from pairing. So fast a quench leaves more disorder than a real glass has, and the composition may really crystallise or unmix. VASP then calculated the cells in r²SCAN+rVV10 at one k-point, without spin. A cell counts as relaxed if no force is over 0.15 eV/Å. A learned potential proposes how the ions follow a strain or a field, and directions in which it slides are pinned. That can leave one cell's modulus a fifth too high. The moduli are Voigt's averages, an upper bound. Neighbours are counted within 1.32 times the cation's usual distance to its three nearest anions, and their means are over the cations. The mean bond length averages each kind of bond's median. The formation energy is from the elements' crystals and molecules, whose runs had their own cutoff and k-meshes, with no correction. The electrons' responses are plain r²SCAN's. ε∞ is from our DFT code, by perturbation theory on a 3×3×3 mesh, with the cells as VASP had relaxed them. The ions' part of κ is VASP's, with Born charges from a finite field at one k-point. The spectrum is VASP's, of independent electrons on a 3×3×3 mesh, with the empty bands raised by HSE06's shift. Tauc's line is fitted where α is 30,000 to 200,000 per cm, and no gap is given where it ends well below the cells' lowest transitions. The index is at 633 nm, from our DFT code's ε∞, with that spectrum's dispersion.", "check_against_measurements": {"summary": "Against measurements on dense films and bulk glasses of oxides and oxynitrides, this method's mean error, and its root-mean-square error in a change, were: density 1% low and 5% (45 cases); Young's modulus 18% low and 21% (29 cases); index 1% high and 3% (34 cases); dielectric constant κ 3% low and 37% (76 cases); Tauc gap 13% low and 23% (31 cases, and 1 with no value). Over amorphous materials of all sorts, they were 1% high and 2% for 50 bond lengths, and 1% high and 13% for 53 coordination numbers. No formation energy or thermal conductivity was compared. Those cases had ε∞ from VASP's finite field at one k-point, so the index and κ with our DFT code's ε∞ haven't been compared with measurements.", "properties": {"density": {"bar": "met", "least_change_taken_as_resolved": "12%"}, "Young's modulus": {"bar": "missed, with an error in a change of 21% (23% among films), against a bar of 11% and 64% for predicting no change", "least_change_taken_as_resolved": "26%"}, "refractive index": {"bar": "missed, with an error in a change of 4.1% among films, against a bar of 3.5% and 19% for predicting no change", "least_change_taken_as_resolved": "7%"}, "dielectric constant κ": {"bar": "missed, with an error in a change of 37% (45% among films), against a bar of 15% and 90% for predicting no change", "least_change_taken_as_resolved": "57%"}, "mean bond length": {"bar": "missed, with an error in a change of 2.7% among films, against a bar of 2% and 22% for predicting no change", "least_change_taken_as_resolved": "4%"}, "mean coordination number": {"bar": "missed, with an error in a change of 13% (15% among films), against a bar of 10% and 69% for predicting no change", "least_change_taken_as_resolved": "17%"}}}, "atoms_in_the_cell": {"Ga": 11, "Hf": 6, "In": 21, "O": 60}, "density_g_per_cm3": 6.948, "youngs_modulus_gpa": 115.083, "mean_coordination": 5.421, "mean_bond_length_angstrom": 2.078, "formation_energy_ev_per_atom": -2.176, "static_dielectric_constant": 17.758, "refractive_index": 2.098, "bulk_modulus_gpa": 114.625, "shear_modulus_gpa": 43.178, "electronic_dielectric_constant": 4.22, "hse06_gap_between_levels_at_gamma_ev": 2.929, "failures": [], "structure_from_the_learned_potential": {"cubic_cell_side_angstrom": 10.823, "positions_angstrom": {"Ga": [[5.208, 8.441, 2.668], [2.867, 6.356, 1.141], [8.939, 8.875, 3.861], [6.967, 3.862, 5.233], [2.156, 4.885, 9.407], [9.158, 6.419, 9.293], [9.391, 5.84, 4.793], [8.612, 0.484, 10.484], [6.832, 6.818, 6.914], [1.403, 3.835, 1.575], [10.808, 1.174, 8.18]], "Hf": [[3.122, 1.629, 10.533], [0.565, 10.359, 5.115], [0.664, 2.678, 4.771], [6.699, 6.132, 3.349], [6.511, 3.433, 0.473], [3.213, 0.152, 3.151]], "In": [[7.506, 8.462, 0.163], [6.028, 9.792, 8.358], [9.602, 4.137, 7.171], [8.881, 3.07, 2.604], [2.491, 2.475, 7.265], [0.901, 6.917, 6.569], [4.516, 3.609, 2.787], [5.316, 6.218, 9.349], [3.715, 5.151, 6.011], [2.473, 9.831, 8.201], [5.104, 1.188, 5.579], [0.262, 8.321, 10.591], [3.864, 9.311, 0.156], [3.881, 8.52, 5.504], [10.041, 3.33, 10.573], [9.133, 8.934, 7.523], [0.352, 0.43, 1.599], [6.342, 2.535, 8.287], [6.768, 0.385, 2.566], [1.078, 7.788, 3.234], [8.255, 0.703, 5.748]], "O": [[7.805, 10.303, 1.05], [8.0, 9.821, 9.269], [6.638, 7.619, 1.886], [1.339, 0.983, 3.407], [4.269, 9.454, 7.29], [9.696, 4.721, 9.087], [2.016, 5.431, 7.676], [10.434, 7.707, 8.613], [4.596, 2.624, 6.994], [6.591, 0.654, 7.161], [5.839, 4.965, 1.841], [4.989, 10.167, 2.038], [9.838, 8.961, 5.476], [1.186, 7.157, 1.308], [1.798, 0.933, 5.911], [2.217, 9.359, 4.051], [5.279, 4.554, 4.567], [7.413, 6.601, 8.708], [0.312, 6.452, 4.492], [2.827, 4.812, 2.208], [10.02, 1.178, 4.727], [1.717, 0.854, 8.768], [0.195, 3.507, 2.892], [1.397, 9.026, 6.616], [4.58, 10.285, 4.605], [5.551, 8.304, 9.996], [2.231, 8.633, 9.85], [9.685, 6.222, 6.659], [7.652, 3.42, 6.93], [10.55, 9.504, 3.046], [0.903, 4.707, 10.81], [9.982, 4.001, 5.143], [4.445, 2.597, 0.818], [0.323, 2.701, 7.151], [7.041, 1.795, 10.138], [7.341, 5.823, 5.502], [2.351, 3.631, 5.425], [9.511, 1.659, 1.214], [2.616, 10.817, 1.163], [1.39, 2.21, 0.664], [8.394, 4.115, 0.767], [2.75, 6.85, 5.352], [4.092, 1.842, 3.721], [7.152, 8.627, 6.863], [2.886, 3.185, 9.218], [8.557, 7.1, 3.584], [10.429, 10.271, 10.75], [9.91, 0.033, 7.078], [9.558, 1.734, 9.347], [3.713, 7.866, 1.746], [5.358, 7.495, 4.218], [3.446, 5.919, 10.286], [7.678, 10.188, 4.112], [4.24, 0.119, 9.642], [5.897, 4.231, 9.54], [5.053, 6.297, 7.258], [9.196, 7.283, 0.104], [7.975, 4.505, 3.7], [6.896, 2.005, 4.782], [6.83, 2.345, 2.196]]}}, "structure_relaxed_by_dft": {"cubic_cell_side_angstrom": 10.758, "positions_angstrom": {"Ga": [[5.202, 8.578, 2.881], [2.968, 6.341, 1.216], [8.935, 8.783, 3.847], [6.858, 3.742, 5.172], [2.167, 4.927, 9.342], [9.101, 6.365, 9.231], [9.278, 5.763, 4.766], [8.542, 0.493, 10.443], [6.767, 6.806, 6.821], [1.425, 3.869, 1.56], [10.743, 1.176, 8.139]], "Hf": [[3.049, 1.628, 10.433], [0.577, 10.277, 5.107], [0.66, 2.664, 4.706], [6.592, 6.1, 3.331], [6.447, 3.454, 0.439], [3.195, 0.133, 3.066]], "In": [[7.459, 8.418, 0.241], [5.988, 9.754, 8.354], [9.499, 4.072, 7.121], [8.823, 3.099, 2.561], [2.496, 2.484, 7.188], [0.807, 6.906, 6.543], [4.528, 3.488, 2.784], [5.28, 6.197, 9.252], [3.639, 5.188, 5.887], [2.52, 9.822, 8.172], [5.041, 0.902, 5.63], [0.299, 8.244, 10.561], [3.876, 9.244, 0.211], [3.847, 8.429, 5.542], [10.041, 3.302, 10.516], [9.06, 8.894, 7.515], [0.311, 0.397, 1.615], [6.277, 2.46, 8.235], [6.734, 0.431, 2.613], [1.239, 7.658, 3.314], [8.226, 0.741, 5.725]], "O": [[7.794, 10.254, 1.115], [7.954, 9.746, 9.253], [6.546, 7.677, 1.966], [1.349, 1.037, 3.356], [4.286, 9.789, 7.036], [9.676, 4.674, 9.025], [2.047, 5.493, 7.599], [10.399, 7.654, 8.561], [4.578, 2.474, 6.932], [6.636, 0.606, 7.146], [5.751, 4.976, 1.782], [4.968, 10.208, 1.891], [9.845, 8.817, 5.49], [1.251, 7.116, 1.344], [1.833, 0.92, 5.87], [2.237, 9.364, 4.075], [5.197, 4.495, 4.535], [7.347, 6.538, 8.624], [0.261, 6.364, 4.481], [2.858, 4.779, 2.259], [9.98, 1.14, 4.689], [1.71, 0.881, 8.745], [0.187, 3.53, 2.852], [1.498, 8.946, 6.598], [4.714, 9.992, 4.34], [5.516, 8.264, 9.923], [2.268, 8.578, 9.788], [9.558, 6.152, 6.647], [7.614, 3.238, 6.829], [10.562, 9.415, 3.072], [0.92, 4.764, 10.74], [9.841, 3.912, 5.076], [4.36, 2.601, 0.794], [0.329, 2.689, 7.078], [6.952, 1.753, 10.103], [7.255, 5.704, 5.492], [2.317, 3.646, 5.359], [9.426, 1.65, 1.223], [2.545, 0.02, 1.114], [1.311, 2.244, 0.605], [8.343, 4.105, 0.707], [2.654, 6.842, 5.142], [4.081, 1.737, 3.784], [7.086, 8.608, 6.823], [2.865, 3.214, 9.134], [8.466, 7.027, 3.575], [10.379, 10.198, 10.667], [9.916, 0.001, 7.02], [9.459, 1.742, 9.27], [3.711, 7.889, 1.905], [5.321, 7.37, 4.308], [3.476, 5.922, 10.26], [7.68, 10.102, 4.117], [4.207, 0.109, 9.551], [5.837, 4.2, 9.405], [4.915, 6.446, 7.155], [9.142, 7.228, 0.115], [7.827, 4.443, 3.649], [6.759, 1.867, 4.702], [6.706, 2.389, 2.173]]}}, "run_times": ["r²SCAN response to a field in our DFT code, 4 runs (98 to 103 atoms): 29 to 38 s each on one H100."]}